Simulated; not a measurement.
{"formula": "Li3RhF6", "space_group": "R-3", "property": "refractive index and optical absorption", "method": {"name": "r²SCAN by independent particles, moved to HSE06's gap, without excitons, local fields, phonons or spin–orbit coupling", "program": "dft", "known_error": "In our tests on 54 crystals with direct gaps over 1.2 eV, it missed the refractive index measured below the gap by 3% on average, while Abbe numbers were about a quarter too high, and absorption near the edge was often only half the measured."}, "notes": ["If this gap lies between the filled and the empty d levels of Rh, excitations within that shell can absorb light far below it.", "The onsets share the error of HSE06's gap. In our tests on 13 compounds of Ru, Rh or Os without moments, to which it gave under 2.3 eV, HSE06's gap was always wider than the measured one, by 0.35 eV on average.", "Coordinates of k are in the reciprocal axes of the conventional cell.", "The remaining notes are on the crystal's structure and ground state.", "In our tests on compounds of Rh, Ir, Pd, Pt or Au with oxygen or a halogen, the gap in r²SCAN was typically 30 to 50% narrower than HSE06's, which may itself be too wide."], "caution": "Some of these results are doubtful; see the notes after them.", "values": {"refractive_index_at_long_wavelengths": 1.55, "electronic_permittivity": 2.4, "refractive_index_at_589_nm": 1.57, "refractive_index_at_589_nm_by_polarisation": {"across c": 1.56, "along c": 1.57}, "birefringence_at_long_wavelengths": 0.006, "birefringence_at_589_nm": 0.006, "abbe_number": 54, "onset_of_direct_absorption_at_1_per_μm_eV": 4.76, "onset_above_band_gap_eV": 0.08, "onset_of_direct_absorption_at_10_per_μm_eV": 7.82, "direct_absorption_at_589_nm_per_μm": 0, "efficiency_of_an_ideal_solar_cell_0.5_μm_thick_by_direct_absorption_percent": 0.0}, "structure": {"cell": {"a": 8.499, "c": 10.069}, "sites": [["Li", "18f", 0.0389, 0.2652, 0.2102], ["Rh", "3a", 0, 0, 0], ["Rh", "3b", 0, 0, 0.5], ["F", "18f", 0.0191, 0.187, 0.8742], ["F", "18f", 0.0162, 0.2052, 0.3959]], "relaxed_in": "r²SCAN", "starting_structure": "a calculated one from the Alexandria database"}, "ground_state": {"method": "r²SCAN", "program": "dft", "energy_above_hull_meV_per_atom": 18, "magnetic_order": "none"}, "notes_on_the_results": {"notes": ["Every transition is moved up by 1.91 eV, which makes the least direct gap 4.70 eV, as in HSE06. The band gap in HSE06 is 4.68 eV, and without phonons nothing is absorbed between the two.", "The transition across r²SCAN's least direct gap, at the zone-boundary point k = (0.5, 0.5, 0), is forbidden or nearly so: its Kane energy 2|p|²/m is under 0.01 eV. No transition at that point up to 3.0 eV higher has a mean Kane energy of 1 eV.", "The polarisations' onsets lie close together: their spread, from where one reaches 1 per μm to where all do, is 0.02 eV.", "Up to 12 eV, the mean ε₂, smoothed by 0.1 eV, has peaks of 0.37 at 4.9 eV and 3.9 at 8.1 eV.", "Spin–orbit coupling, which is left out, narrows the band gap by 0.09 eV, and may move the onsets by as much.", "The remaining notes are on the crystal's structure and ground state.", "The crystal lies 18 meV per atom above another structure of this formula, one built by analogy with a form of Li₃ScF₆, in space group P-3c1."]}, "run_times": {"this_property": ["HSE06 single point with band energies (20 atoms, 54 k-points, bands at 3 k-points): 13 s on 16 vCPUs (AMD EPYC).", "r²SCAN single point with independent-particle optics (20 atoms, 81 k-points, 129 bands, k·p interpolation between the k-points): 40 s on 4 vCPUs (Intel Xeon).", "r²SCAN single point with independent-particle optics (20 atoms, 81 k-points, 1 k-point for the optics, 39 empty bands): 15 s on 4 vCPUs (Intel Xeon).", "Together these used 7.1 vCPU-minutes."]}}